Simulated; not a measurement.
{"formula": "Gd2Co2Al", "space_group": "Immm", "property": "phonon-limited electrical resistivity", "method": {"name": "Harmonic phonons and their coupling to each spin's electrons by linear response in PBEsol, without spin–orbit coupling, and then the Boltzmann equation with the spins held in the ground state's order, whose result our own script scales to the converged plasma energies", "program": "dft", "known_error": "It leaves out magnons and disorder of the spins, and in our tests it gave 0.24 to 0.79 times the measured resistivities of seven magnets that are ordered at 300 K, and Fe's current a polarisation of 21%, against 77% measured in a film (arXiv:2412.20531), but no crystal in those tests has f electrons among its bands."}, "notes": ["The mesh of phonons stands for a supercell 13 Å wide.", "The resistivity that is given without an axis is the inverse of the conductivity's mean over directions, any mean free path is a mean too, and each plasma energy a root mean square.", "Magnons and disorder of the spins are left out. They add to the resistivity and mix the two spins' currents, the more so the nearer the ordering temperature is, which isn't calculated here. PBEsol treats the f electrons of Gd as ordinary band electrons, which is wrong where they are nearly localised.", "A magnet's phonons are interpolated plainly, with no correction from the mesh for the Fermi surface, which can put λ a fifth or more off.", "These numbers are for spins that are held in order, which can itself make directions differ. If the real crystal orders only below 300 K, or not at all, then at 300 K its current isn't polarised, and any disordered moments may scatter more than the phonons do.", "It's in PBEsol since we don't run r²SCAN's linear response on magnets.", "The remaining notes are on the crystal's structure and ground state.", "r²SCAN puts the magnetic metals Cr, Fe and Co too low in energy beside many of their compounds, so one that has been made can seem unstable, most of all where that element is among its competing phases.", "r²SCAN can give a metal moments that are too large, or that the real one lacks, and can choose the wrong order."], "caution": "Some of these results are doubtful; see the notes after them.", "values": {"resistivity_300K_microohm_cm": 67, "resistivity_by_axis_300K_microohm_cm": {"a": 40, "b": 100, "c": 99}, "current_weighted_mean_free_path_300K_nm": 3.0, "currents_spin_polarisation_towards_the_majority_percent": -8, "largest_size_of_that_polarisation_along_any_direction_percent": 20, "carriers_by_spin": {"majority": {"plasma_energy_eV": 2.1, "states_at_fermi_level_per_eV_per_atom": 0.41, "electron_phonon_coupling_lambda": 0.64, "transport_electron_phonon_coupling": 0.59}, "minority": {"plasma_energy_eV": 2.1, "states_at_fermi_level_per_eV_per_atom": 0.37, "electron_phonon_coupling_lambda": 0.5, "transport_electron_phonon_coupling": 0.47}}}, "structure": {"cell": {"a": 4.157, "b": 5.326, "c": 8.674}, "sites": [["Gd", "4i", 0, 0, 0.2958], ["Co", "4g", 0, 0.2845, 0], ["Al", "2b", 0, 0.5, 0.5]], "relaxed_in": "r²SCAN", "starting_structure": "a measured one from the Crystallography Open Database"}, "measured": ["The measured Curie temperature of its Gd atoms is 78 K (quoted by Sengupta et al., arXiv:cond-mat/0509107, 2005)."], "ground_state": {"method": "r²SCAN", "program": "dft", "energy_above_hull_meV_per_atom": 32, "magnetic_order": "ferrimagnetic"}, "notes_on_the_results": {"notes": ["The values aren't for the structure given, but for the one to which it relaxes again in PBEsol, where its volume is 6.6% smaller and its cell's proportions change by 6%. The moments within its atoms' spheres are 18% below the ground state's, and its net moment is 14.11 μB per formula unit, against the ground state's 13.00.", "The current is shared between the spins by Ziman's formula, as if only phonons scattered, and no collision flipped a spin. Its polarisation is then −8% in the mean over directions, and runs from −20% to +20% with the direction.", "Any mean free path isn't scaled to the converged plasma energies, and its convergence wasn't checked. With an eighth of the points on the mesh for the Fermi surface, the resistivity differs by up to 7%. For any spin that carries much of the current, the full mesh's density of states is within 3% of the converged one. There were 2 runs, in which the phonons' mesh, the k-points and the Fermi surface's mesh stood for supercells of the following widths. At 12, 35 and 92 Å, some phonons came out imaginary between the calculated wavevectors. The run at 13, 27 and 94 Å gave this result. Since another run had very soft or imaginary phonons, the crystal may be nearly unstable, and the result is rougher than usual."]}, "run_times": {"this_property": ["PBEsol single point, 2 runs (5 atoms, spin-polarised): 4 s (120 k-points) and 36 s (1,080 k-points) on 4 vCPUs (Intel Xeon).", "PBEsol relaxation (5 atoms, 432 k-points, spin-polarised, 7 steps): 19 s on 4 vCPUs (Intel Xeon 6975P-C).", "PBEsol DFPT electron–phonon coupling with its ground state and Boltzmann resistivity, stopped early after an imaginary phonon (5 atoms, 432 k-points, 16-point q-mesh, spin-polarised): 18 min on 60 vCPUs (Intel Xeon).", "PBEsol DFPT electron–phonon coupling with its ground state and Boltzmann resistivity (5 atoms, 256 k-points, 32-point q-mesh, 10,976-point fine k- and q-mesh, spin-polarised): 23 min on 60 vCPUs (Intel Xeon).", "Together these used 41 vCPU-hours."]}}